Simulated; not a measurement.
{"formula": "ZrPdAs2", "space_group": "P4/nmm", "property": "orbital make-up of the electronic states", "method": {"name": "r²SCAN, with Löwdin's projections of the states", "program": "our DFT code", "known_error": "In our tests on 61 crystals, our DFT code and VASP agreed within 0.05 eV on a centre and 1 point on a share nine times in ten, but another choice of orbitals often changes a share by 10 to 60% of itself, and typically moves a centre by 0.1 eV, or by 0.3 for an early metal's d and 0.7 for a metal's p."}, "notes": ["Our DFT code projects the states on free atoms' orbitals, made orthogonal by Löwdin's method, and our own script averages over energy, so counts and shares are approximate.", "A shell's centre is the mean energy of the middle 80% of its filled states, over all its element's atoms, and its marks are the means around their 10% and 90% points. Its count includes its share of the bonds, so a formally empty shell has one too.", "Energies are from the Fermi level, and states are counted down to −12 eV, or −17 for Zr 4d, As 4s and As 4p. A shell may have gaps between its marks, so its centre is a mean and needn't be a level. Weight in a distant band can pull a mark far out, and the centre too.", "Densities of states are of both spins, and are converged to about 5%, except beside narrow peaks and in dips. Those at the Fermi level are averaged over about 0.1 eV, so beside a steep edge they take in its tail.", "The rest of the states lies in shells that aren't named, such as most elements' outer s, or in no orbital, as between the atoms. Most metals' empty p shells aren't projected on, so their neighbours' counts and shares take in part of that weight."], "structure": {"origin_choice": 2, "cell": {"a": 3.881, "c": 9.373}, "sites": [["Zr", "2c", 0.25, 0.25, 0.2734], ["Pd", "2a", 0.75, 0.25, 0], ["As", "2b", 0.75, 0.25, 0.5], ["As", "2c", 0.25, 0.25, 0.8171]], "relaxed_in": "r²SCAN", "starting_structure": "a calculated one from the Alexandria database"}, "values": {"filled_shells": {"Zr 4d": {"electrons_per_atom": 3.0, "centre_eV": -2.86, "lower_mark_eV": -8.2, "upper_mark_eV": -0.5}, "Pd 4d": {"electrons_per_atom": 9.3, "centre_eV": -3.16, "lower_mark_eV": -5.3, "upper_mark_eV": -1.0}, "As 4s": {"electrons_per_atom": 1.6, "centre_eV": -11.5, "lower_mark_eV": -13.3, "upper_mark_eV": -5.9}, "As 4p": {"electrons_per_atom": 3.5, "centre_eV": -3.95, "lower_mark_eV": -6.8, "upper_mark_eV": -1.0}}, "states_at_the_fermi_level_per_eV_per_atom": 0.58, "mean_states_per_eV_per_atom_in_ranges_from_the_fermi_level": {"−1.5 to 0 eV": 0.58, "−0.3 to 0 eV": 0.8, "0 to 0.3 eV": 0.29, "0 to 1.5 eV": 0.33}, "shares_at_the_fermi_level_percent": {"Pd 4d": 43, "As 4p": 31, "Zr 4d": 20, "As 4s": 2, "the rest": 4}, "states_at_the_fermi_level_per_eV_per_atom_of_its_element": {"Zr 4d": 0.46, "Pd 4d": 1.01, "As 4s": 0.025, "As 4p": 0.36}}, "ground_state": {"method": "r²SCAN", "program": "our DFT code", "energy_above_hull_meV_per_atom": 61, "magnetic_order": "none"}, "notes_on_the_results": {"notes": ["Within 1.5 eV of the Fermi level the density of states, per eV and atom and averaged over about 0.1 eV, is highest (0.83) at −0.10 eV. Within 1.5 eV of the Fermi level it is lowest (0.19) at +0.50 eV."]}, "run_times": {"this_property": ["Our DFT code, r²SCAN single point with density of states (8 atoms, 324 k-points, 2,023-point k-mesh for the density of states): 12 s on 16 vCPUs (AMD EPYC)."]}}